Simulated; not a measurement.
{"formula": "CoAu3Al6", "space_group": "P3m1", "property": "electric field gradients and quadrupole couplings", "method": {"name": "r²SCAN", "program": "dft", "known_error": "In our tests on 74 crystals, 83 quadrupole couplings of various elements lay typically 10% from the measured ones, and within 25% four times in five, though small ones can be far off."}, "notes": ["The gradients are for atoms at rest. Vzz is the tensor's principal value of largest size. A coupling is the size of eQVzz/h, for the isotope's tabulated quadrupole moment Q (Stone, IAEA, INDC(NDS)-0833, 2021). A site's number counts its element's sites in the structure's order. The gradients are calculated with harder PAW data than usual, which can change the gradients at elements other than Au by about a tenth.", "Spin–orbit coupling is left out, which can move the gradients at and beside Au. In our tests it moved some heavy elements' by next to nothing, and Bi's in Bi₂Se₃ by over half.", "The remaining notes are on the crystal's structure and ground state.", "r²SCAN puts the magnetic metals Cr, Fe and Co too low in energy beside many of their compounds, so one that has been made can seem unstable, most of all where that element is among its competing phases."], "caution": "Some of these results are doubtful; see the notes after them.", "structure": {"cell": {"a": 4.234, "c": 10.481}, "sites": [["Co", "1a", 0, 0, 0], ["Au", "1a", 0, 0, 0.4777], ["Au", "1b", "1/3", "2/3", 0.1561], ["Au", "1b", "1/3", "2/3", 0.6707], ["Al", "1a", 0, 0, 0.2356], ["Al", "1a", 0, 0, 0.7744], ["Al", "1b", "1/3", "2/3", 0.3968], ["Al", "1b", "1/3", "2/3", 0.9113], ["Al", "1c", "2/3", "1/3", 0.0317], ["Al", "1c", "2/3", "1/3", 0.578]], "relaxed_in": "r²SCAN", "starting_structure": "a guess, made by putting other elements into another crystal's structure, and relaxing or resizing it with learned potentials"}, "values": {"sites": {"Co": {"Vzz_1e21_V_per_m2": 3.37, "asymmetry": 0.0, "isotope": "59Co", "quadrupole_coupling_size_MHz": 34.2, "highest_NQR_line_MHz": 7.33}, "Al1": {"Vzz_1e21_V_per_m2": -2.0, "asymmetry": 0.0, "isotope": "27Al", "quadrupole_coupling_size_MHz": 7.1, "highest_NQR_line_MHz": 2.13}, "Al2": {"Vzz_1e21_V_per_m2": -1.77, "asymmetry": 0.0, "isotope": "27Al", "quadrupole_coupling_size_MHz": 6.28, "highest_NQR_line_MHz": 1.88}, "Al3": {"Vzz_1e21_V_per_m2": -0.9, "asymmetry": 0.0, "isotope": "27Al", "quadrupole_coupling_size_MHz": 3.19, "highest_NQR_line_MHz": 0.957}, "Al4": {"Vzz_1e21_V_per_m2": -0.23, "asymmetry": 0.0, "isotope": "27Al", "quadrupole_coupling_size_MHz": 0.81, "highest_NQR_line_MHz": 0.243}, "Al5": {"Vzz_1e21_V_per_m2": 4.68, "asymmetry": 0.0, "isotope": "27Al", "quadrupole_coupling_size_MHz": 16.6, "highest_NQR_line_MHz": 4.98}, "Al6": {"Vzz_1e21_V_per_m2": 2.23, "asymmetry": 0.0, "isotope": "27Al", "quadrupole_coupling_size_MHz": 7.91, "highest_NQR_line_MHz": 2.37}}}, "ground_state": {"method": "r²SCAN", "program": "dft", "energy_above_hull_meV_per_atom": 72, "magnetic_order": "none"}, "notes_on_the_results": {"notes": ["At Au2, a coarser mesh of k-points changes the gradient by 14%.", "By Löwdin's projections, Au1's d orbitals hold 9.54 electrons, and dxy + dx²−y² − (dxz + dyz)/2 − dz² is −0.01, with z along the axis of Vzz; Au2's d orbitals hold 9.53 electrons, and dxy + dx²−y² − (dxz + dyz)/2 − dz² is +0.04, with z along the axis of Vzz; Au3's d orbitals hold 9.54 electrons, and dxy + dx²−y² − (dxz + dyz)/2 − dz² is +0.01, with z along the axis of Vzz. These counts move charge from anions to cations, so they compare only between sites with like neighbours, and to about 0.03 electron. A positive imbalance makes Vzz more positive, but uneven p orbitals, which aren't counted, often outweigh it.", "At Co, Al1, Al2, Al3, Al4, Al5 and Al6, a coarser mesh of k-points may change the gradient by up to a quarter, or by 0.04 × 10²¹ V/m² where it is small."]}, "run_times": {"this_property": ["r²SCAN single point with electric field gradients, 2 runs (10 atoms, 800 eV cutoff): 30 s (1,125 k-points) and 56 s (2,888 k-points) on 16 vCPUs.", "r²SCAN single point (10 atoms, 576 k-points): 24 s on 4 vCPUs (AMD EPYC).", "Together these used 25 vCPU-minutes."]}}